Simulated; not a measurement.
{"formula": "InAlVF6", "space_group": "P312", "property": "surface energy and band edges", "of": {"face": "(0 0 0 1)", "termination": "half a plane of In, with 3 F at 1.94 Å beneath it as cut"}, "method": {"name": "r²SCAN+U (U = 1 eV on V) on a slab, with HSE06 for the band edges that are marked so", "program": "dft", "known_error": "Magnets with a gap are untested, and on ten faces of other crystals ionisation energies were on average 0.8 eV too low in r²SCAN and 0.4 eV off in HSE06, and up to 1.7 and 1.1 too low. No slab in those tests had a U."}, "notes": ["The slab was started in the crystal's magnetic order, and no other was tried at the face.", "The moments are sizes, for each element's outermost atoms, however deep those lie. Each is within a sphere whose radius is about 0.4 of its atom's shortest bond, so a change in that bond at the face changes the value by that alone.", "The cut leaves half of one plane on each side, and a face that ends in a whole plane can have very different values.", "The cut breaks 12.5 In–F (2.76 Å) bonds per nm², for the two new faces together.", "With a U, the d or f electrons at a face may have several states, and no other was sought.", "The slab is bare and stoichiometric. A learned potential (PET-OMat) chose its cut and starting positions, from which r²SCAN+U relaxed it, with its middle held. A reconstruction may have been missed.", "The remaining notes are on the crystal's structure and ground state.", "In our tests on five chlorides and bromides, the gap in r²SCAN with a U was up to 1.5 eV too narrow. We have tested no fluoride, whose gap may be several eV too narrow.", "r²SCAN+U can choose the wrong magnetic order, or give one to a crystal that really has none."], "caution": "Some of these results are doubtful; see the notes after them.", "values": {"surface_energy_J_per_m2": 0.11, "ionisation_energy_eV": 4.25, "electron_affinity_eV": 2.01, "ionisation_energy_hse06_eV": 4.82, "electron_affinity_hse06_eV": 1.58, "gap_at_face_eV": 2.25, "tensile_surface_stress_averaged_over_directions_N_per_m": 0.2, "outer_atoms_move_out_from_slab_middle_A": {"In": -0.43}, "moment_within_spheres_of_topmost_atoms_μB": {"V": 2.26}, "their_moment_within_spheres_in_the_crystal_μB": {"V": 2.29}}, "structure": {"cell": {"a": 5.258, "c": 5.931}, "sites": [["In", "1a", 0, 0, 0], ["Al", "1d", "1/3", "2/3", 0.5], ["V", "1f", "2/3", "1/3", 0.5], ["F", "6l", 0.0386, 0.3905, 0.3278]], "relaxed_in": "r²SCAN+U (U = 1 eV on V)", "starting_structure": "a calculated one from the Alexandria database", "slab": {"atoms": 54, "thickness_A": 17.8, "surface_cell": {"a": 5.26, "b": 9.11, "gamma": 90.0}}}, "ground_state": {"method": "r²SCAN+U", "program": "dft", "energy_above_hull_meV_per_atom": 60, "magnetic_order": "ferromagnetic", "kind_of_order_is_decided_in_this_method": false}, "notes_on_the_results": {"notes": ["The face is weakly bound and r²SCAN+U lacks long-range dispersion forces, so its surface energy may be too low.", "The remaining notes are on the crystal's structure and ground state.", "The magnetic order is undecided, since the lowest states are too close to rank with confidence.", "The gap depends on the order: in r²SCAN+U and on the same k-points, another state, with opposed spins and no net moment, has a gap that is 0.06 eV wider."]}, "run_times": {"this_property": ["The learned potential PET-OMat, first guess at the structure, which DFT may not use (9 atoms): 7 s on 4 vCPUs (Intel Xeon).", "The learned potential PET-OMat, screening and relaxations of candidate slabs, 3 runs (at most 96 atoms): from 85 s (1 face) to 4.5 min (13 faces) on 16 vCPUs (Intel Xeon), summing to 7.4 min.", "r²SCAN+U relaxation in a fixed cell, 10 runs (spin-polarised, cell with vacuum): from 35 s (36 atoms, 8 k-points, 5 steps) to 8.8 min (108 atoms, 4 k-points, 17 steps) on 16 vCPUs, summing to 27 min.", "r²SCAN+U single point, 15 runs (spin-polarised): from 14 s (18 atoms, 60 k-points) to 2.6 min (108 atoms, 6 k-points, cell with vacuum) on 16 vCPUs, summing to 13 min.", "r²SCAN+U single point, 2 runs (9 atoms, spin-polarised): 26 s (114 k-points) and 28 s (120 k-points) on 4 vCPUs (Intel Xeon).", "r²SCAN+U single point with band energies, 5 runs (spin-polarised, cell with vacuum): from 83 s (54 atoms, 12 k-points, bands at 18 k-points) to 9.3 min (108 atoms, 6 k-points, bands at 12 k-points) on 16 vCPUs, summing to 19 min.", "r²SCAN+U single point with band energies (9 atoms, 4×4×4 k-mesh, bands at 1 k-point, spin-polarised): 18 s on 4 vCPUs (Intel Xeon).", "HSE06 single point with band energies (9 atoms, 4×4×4 k-mesh, bands at 2 k-points, spin-polarised): 34 s on 16 vCPUs (AMD EPYC).", "HSE06 single point, 4 runs (spin-polarised, cell with vacuum): from 1.8 min (36 atoms, 6 k-points) to 2.8 min (72 atoms, 2 k-points) on 16 vCPUs, summing to 9.0 min.", "Together these used 20 vCPU-hours.", "These runs were for 5 cuts of its faces together."]}}